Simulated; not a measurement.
{"formula": "Ba2TiSe4", "space_group": "P2_1/m", "property": "orbital make-up of the electronic states", "method": {"name": "r²SCAN+rVV10, with Löwdin's projections of the states", "program": "our DFT code", "known_error": "In our tests on 61 crystals, our DFT code and VASP agreed within 0.05 eV on a centre and 1 point on a share nine times in ten, but another choice of orbitals often changes a share by 10 to 60% of itself, and typically moves a centre by 0.1 eV, or by 0.3 for an early metal's d and 0.7 for a metal's p."}, "notes": ["Our DFT code projects the states on free atoms' orbitals, made orthogonal by Löwdin's method, and our own script averages over energy, so counts and shares are approximate.", "A shell's centre is the mean energy of the middle 80% of its filled states, over all its element's atoms, and its marks are the means around their 10% and 90% points. Its count includes its share of the bonds, so a formally empty shell has one too.", "Energies are from the valence-band top, and states are counted down to −17 eV. A shell may have gaps between its marks, so its centre is a mean and needn't be a level. Weight in a distant band can pull a mark far out, and the centre too.", "The shares of the highest filled and the lowest empty state are means over any states that are degenerate with them. Those within 0.3 eV can differ, since a flatter band nearby can outweigh that state.", "The rest of the states lies in shells that aren't named, such as most elements' outer s, or in no orbital, as between the atoms. Most metals' empty p shells aren't projected on, so their neighbours' counts and shares take in part of that weight.", "The empty d shell of Ba is projected on for the shares, and not for the counts.", "The d shell of Ba is wide enough to take in part of the neighbours' states, so its weight in the filled states can be too high.", "These states are calculated without spin–orbit coupling, which would split Ba 5p and Se 4p.", "The remaining notes are on the crystal's structure and ground state.", "The gap in r²SCAN+rVV10 is typically 20 to 30% too narrow, by our tests."], "structure": {"cell": {"a": 7.06, "b": 7.023, "c": 9.27, "beta": 109.28}, "sites": [["Ba", "2e", 0.2087, 0.25, 0.0408], ["Ba", "2e", 0.2935, 0.25, 0.5792], ["Ti", "2e", 0.791, 0.25, 0.2096], ["Se", "2e", 0.5793, 0.25, 0.3633], ["Se", "2e", 0.6269, 0.25, 0.9398], ["Se", "4f", 0.0157, 0.5088, 0.2754]], "relaxed_in": "r²SCAN+rVV10", "starting_structure": "a calculated one from the Alexandria database"}, "values": {"filled_shells": {"Ba 5p": {"electrons_per_atom": 6.0, "centre_eV": -12.34, "lower_mark_eV": -12.9, "upper_mark_eV": -11.3}, "Ti 3d": {"electrons_per_atom": 2.7, "centre_eV": -1.69, "lower_mark_eV": null, "upper_mark_eV": -0.9}, "Se 4p": {"electrons_per_atom": 5.0, "centre_eV": -1.55, "lower_mark_eV": -2.7, "upper_mark_eV": -0.5}}, "shares_within_0.3_eV_of_the_valence_band_top_percent": {"Se 4p": 84, "Ba 5d": 7, "Ti 3d": 6, "the rest": 2}, "shares_within_0.3_eV_of_the_conduction_band_bottom_percent": {"Ti 3d": 68, "Ba 5d": 14, "Se 4p": 13, "the rest": 5}, "shares_of_the_highest_filled_state_percent": {"Se 4p": 88, "Ti 3d": 6, "Ba 5d": 4, "the rest": 2}, "shares_of_the_lowest_empty_state_percent": {"Ti 3d": 70, "Ba 5d": 17, "Se 4p": 8, "the rest": 5}}, "ground_state": {"method": "r²SCAN+rVV10", "program": "our DFT code", "energy_above_hull_meV_per_atom": 0, "magnetic_order": "none"}, "notes_on_the_results": {"notes": ["Part of Ti 3d lies far down, among the s bands, which pull its lower mark down to −5.2 eV, so that isn't given as a value.", "The highest energy at which Ba 5p holds most of the states is −12.05 eV, with no empty range between that and the next filled states."]}, "run_times": {"this_property": ["Our DFT code, r²SCAN+rVV10 single point with density of states, 2 runs (14 atoms, 48 k-points, 504-point k-mesh for the density of states): 50 to 54 s each on 16 vCPUs (AMD EPYC).", "Of these, the runs added for the analysis of the shells (methods run: r²SCAN+rVV10) used 13 vCPU-minutes.", "Of these, the runs added for the analysis of the band edges (methods run: r²SCAN+rVV10) used 14 vCPU-minutes.", "A calculation may also rest on runs that weren't added for it."]}}